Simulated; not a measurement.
{"formula": "C17H20N2O", "space_group": "P1", "property": "refractive index and optical absorption", "method": {"name": "r²SCAN+rVV10 by independent particles, moved to HSE06's gap, without excitons, local fields, phonons or spin–orbit coupling", "program": "dft", "known_error": "In our tests on three crystals of molecules or rare-gas atoms the refractive index was 6 to 9% too high, partly because their relaxed cells are denser than the measured ones."}, "notes": ["Local fields, which are strong in a molecule or a molecular ion, would lower the index most along its bonds, and can halve the birefringence, though they hardly changed a carbonate's.", "The onsets rest on HSE06's gap, which is too narrow in such crystals, and leave out excitons, which lower a real edge and so take back much of that error, or reverse it. In our two tests, that gap lay 0.3 and 0.4 eV above the measured edge of absorption.", "Coordinates of k are in the reciprocal axes of the conventional cell.", "The remaining notes are on the crystal's structure and ground state.", "In a crystal of molecules, the gap in r²SCAN+rVV10 was typically 35 to 45% narrower than by G₀W₀ in our tests."], "structure": {"cell": {"a": 5.903, "b": 7.683, "c": 8.872, "alpha": 114.81, "beta": 101.31, "gamma": 99.78}, "sites": [["C", "1a", 0, 0, 0], ["C", "1a", -0.0133, 0.6076, 0.1499], ["C", "1a", 0.0035, 0.778, 0.2996], ["C", "1a", 0.0557, 0.1639, 0.7795], ["C", "1a", 0.1639, 0.9558, 0.9059], ["C", "1a", 0.1917, 0.0384, 0.7955], ["C", "1a", 0.2338, 0.3709, 0.4703], ["C", "1a", 0.5007, 0.4712, 0.5125], ["C", "1a", 0.5396, 0.6911, 0.5607], ["C", "1a", 0.5794, 0.5957, 0.0242], ["C", "1a", 0.5917, 0.3682, 0.357], ["C", "1a", 0.5991, 0.7669, 0.1738], ["C", "1a", 0.6426, 0.3045, 0.6881], ["C", "1a", 0.7747, 0.5151, 0.0103], ["C", "1a", 0.8101, 0.8587, 0.3122], ["C", "1a", 0.8627, 0.1249, 0.9835], ["C", "1a", 0.8905, 0.2074, 0.8729], ["H", "1a", 0.0784, 0.2299, 0.6949], ["H", "1a", 0.1377, 0.545, 0.1403], ["H", "1a", 0.1703, 0.8506, 0.4057], ["H", "1a", 0.1317, 0.376, 0.3562], ["H", "1a", 0.1657, 0.4495, 0.5787], ["H", "1a", 0.2026, 0.2146, 0.4411], ["H", "1a", 0.272, 0.8595, 0.9203], ["H", "1a", 0.3217, 0.0098, 0.7237], ["H", "1a", 0.4127, 0.5225, 0.9181], ["H", "1a", 0.4437, 0.7069, 0.4512], ["H", "1a", 0.4738, 0.7661, 0.671], ["H", "1a", 0.4472, 0.8285, 0.1845], ["H", "1a", 0.4834, 0.3702, 0.2429], ["H", "1a", 0.5788, 0.2133, 0.3272], ["H", "1a", 0.7299, 0.7675, 0.5951], ["H", "1a", 0.7317, 0.6039, 0.7722], ["H", "1a", 0.735, 0.1597, 0.0568], ["H", "1a", 0.7786, 0.4475, 0.3842], ["H", "1a", 0.8185, 0.9892, 0.4287], ["H", "1a", 0.9796, 0.9385, 0.088], ["O", "1a", 0.5559, 0.1324, 0.5694], ["N", "1a", 0.6423, 0.4693, 0.6685], ["N", "1a", 0.7579, 0.341, 0.8585]], "relaxed_in": "r²SCAN+rVV10", "starting_structure": "a measured one from the Crystallography Open Database"}, "values": {"refractive_index_at_long_wavelengths": 1.75, "electronic_permittivity": 3.06, "refractive_index_at_589_nm": 1.79, "refractive_index_at_589_nm_by_polarisation": {"at 48° from a": 1.67, "at 29° from c": 1.79, "at 43° from b": 1.9}, "birefringence_at_long_wavelengths": 0.196, "birefringence_at_589_nm": 0.228, "abbe_number": 23, "onset_of_direct_absorption_at_1_per_μm_eV": 4.49, "onset_above_band_gap_eV": 0.07, "onset_of_direct_absorption_at_10_per_μm_eV": 4.5, "direct_absorption_at_589_nm_per_μm": 0, "efficiency_of_an_ideal_solar_cell_0.5_μm_thick_by_direct_absorption_percent": 0.0}, "ground_state": {"method": "r²SCAN+rVV10", "program": "dft", "energy_above_hull_meV_per_atom": 132, "magnetic_order": "none"}, "notes_on_the_results": {"notes": ["Every transition is moved up by 0.81 eV, which makes the least direct gap 4.49 eV, as in HSE06. The band gap in HSE06 is 4.42 eV, and without phonons nothing is absorbed between the two.", "The transition across r²SCAN+rVV10's least direct gap, at the zone-boundary point k = (0.5, −0.5, 0.5), is weak: its Kane energy 2|p|²/m is 0.16 eV, as a mean over polarisations. The first transition at that point whose mean Kane energy is 1 eV or more lies 1.17 eV higher. But absorption is strong just above that gap, so the transition across the least direct gap doesn't describe the edge.", "The polarisations' onsets lie close together: their spread, from where one reaches 1 per μm to where all do, is 0.01 eV.", "Up to 11 eV, the mean ε₂, smoothed by 0.1 eV, has peaks of 3.5 at 4.6 eV, 4.5 at 6.1 eV and 1.2 at 7.5 eV."]}, "run_times": {"this_property": ["HSE06 single point with band energies (40 atoms, 24 k-points, bands at 5 k-points): 26 s on 16 vCPUs (AMD EPYC).", "r²SCAN+rVV10 single point with independent-particle optics (40 atoms, 60 k-points, 141 bands, k·p interpolation between the k-points): 30 s on 16 vCPUs (AMD EPYC).", "r²SCAN+rVV10 single point with independent-particle optics (40 atoms, 60 k-points, 1 k-point for the optics, 58 empty bands): 27 s on 16 vCPUs (AMD EPYC).", "Together these used 22 vCPU-minutes."]}}